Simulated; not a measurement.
{"property": "capture of carriers at a defect's level", "host": "wurtzite ZnO", "formula": "ZnO", "space_group": "P6_3mc", "defect": "a vacancy of O next to a vacancy of O", "symbol": "v_O–v_O", "level": "(+2/+1)", "series": ["Capture at the levels of v_O–v_O in wurtzite ZnO", "Capture at the (+2/+1) level of v_O in wurtzite ZnO, alone and with a neighbouring defect"], "method": "Every value is calculated by DFT, and not measured, in our plane-wave PAW DFT code. Each is under its method's name: the screened hybrid HSE06; DD-r²SCAN, which is r²SCAN with a share of 1/ε∞ = 0.229 of unscreened exact exchange; the middle-range hybrid HISS; or plain r²SCAN, whose gap is too narrow. The cell has 140 sites, on r²SCAN's lattice, with one mean-value k-point and smooth cutoffs centred on 510 eV (HSE06 and HISS) and 540 eV (DD-r²SCAN and r²SCAN). Each charge's start came from a search of many sites, shapes and spins in r²SCAN and HSE06, on an earlier build. HSE06 relaxed those starts. To find two states that a downhill path joins, one charge's structure is then given the other charge and relaxed. Each method relaxed both states at those spins, and followed each along the line through the minima, with closed shells kept unpolarised. Lower electronic states were searched for at both minima's structures, and not at the other points. The points take a looser SCF tolerance than the default, which moved a test's energy by under 0.2 meV. Where the carrier leaves its orbital on the defect, the difference of the two curves is extended as a straight line. Levels have Kumagai and Oba's correction (Phys. Rev. B 89, 195205), and count from that method's own band edges. The ions beyond the cell are added, as a second vibration that a point charge displaces, to the relaxation energies, Huang–Rhys factors, light, barriers and cross-sections. Cross-sections follow Alkauskas, Yan and Van de Walle (Phys. Rev. B 90, 075202), on each method's anharmonic curves. All take HSE06's electron–phonon coupling with the bands within 26 meV of the edge, uncorrected for the cell's charge, and a point charge's Sommerfeld factor at HSE06's harmonic mean mass. That analysis is by our own code. There is no spin–orbit coupling, dispersion term, vibrational entropy or narrowing of the gap by vibrations.", "lab_check": {"result": "This kind missed most of the marks that were set before it was compared with measurements. Only its levels passed. The figures are HSE06's, mostly for Si, Ge and GaN, and no gate oxide or silicon nitride was checked.", "levels": "Passed in HSE06 and DD-r²SCAN, and missed in the other two. 55 of 57 were found, and missed by 0.13 eV on average (10% of the gap), and by up to 0.67. DD-r²SCAN's missed by 0.13, HISS's by 0.18 and r²SCAN's by 0.28. Differences within a host missed by 0.14 eV, which is 90% of their mean size, though those over 0.2 eV had the right sign in 93% of pairs. The only three in oxides (Ga₂O₃ and ZnO) were all about 0.4 eV too shallow (34 to 71% of their depth). HSE06's gaps of GaN and AlN are 8% too narrow, and the other hybrids' 5 to 16% too wide. Oxides' gaps may be further off.", "relaxation_energies": "Missed. 20 were too large by 0.17 eV on average (53% of the measured mean), as an offset and not a factor, and the other hybrids' were larger still. In GaN about 0.07 eV of that comes from how the measured ones are defined. Changes within a host were good to 28%, and those over 0.1 eV had the right sign in 96% of pairs. Ten phonon energies were 37% too low, largely as they leave out the ions beyond the cell.", "light": "Missed. All 16 energies were too low, by 0.45 eV on average (17%; DD-r²SCAN's missed by 12% and HISS's by 11%) and by up to 1.3 in ZnO, though changes over 0.2 eV within a host all had the right sign. Ten widths in GaN were within 11% on average, but their order was unreliable.", "cross_sections": "Missed badly. 30 of 44 got a value. The 16 that release under three times their relaxation energy were off by a median factor of 10, and by up to 10⁵. The other 14 were off by a median factor of about 6,000, and by up to 10¹⁰ or more, nearly all too low, as were all 7 at attractive centres.", "barriers": "Missed. The cross-sections' own had a value for only 11, which missed by 0.02 eV on average, or as much as their size. Of the 16 classical barriers on the curves, 8 were under 0.1 eV, and the rest were 0.12 to 2.3 eV. So a high barrier or a small cross-section here doesn't show that the real capture is slow."}, "known_error": "A random sample, of 69 levels of 25 defects, was repeated in HSE06 in a cell about twice as large, at one k-point. In gaps over 2 eV the levels moved by 0.3% of the gap on average, the relaxation energies by 1.5% of their mean and the barriers by 5% of theirs. In narrower gaps those were 1.3%, 7% and 27%, the last mostly in a few cases. Cross-sections typically moved under twofold, but at worst by over 10⁵ (in Ge). By the later, fuller set of those repeats, about one in nine distances between the minima, and one in seven Huang–Rhys factors, moved by 10% or more. Searching 26 crossings in all coordinates changed their barriers by about 20% of their mean, and lowered 5 by over 0.1 eV. In a small cell, VASP's HSE06 repeated 172 sums of the two relaxation energies to 0.3% of their mean in the wider gaps, and to 0.5% in the narrower. In one more it ended in another electronic state, and was 55% higher. A barrier that rests on an extended curve is rough. Searching 61 defects again, with three times the random moves, found a lower state at 7 of their 183 stable charges (4%).", "definitions": "Q is the mass-weighted distance along the straight line from the higher charge's minimum (x = 0) to the lower's (x = 1). A charge's relaxation energy is its energy at the other's structure above its own minimum. Its phonon energy is from the cell's curvature along Q about that minimum, and its Huang–Rhys factor counts the phonons in its relaxation. A barrier on the curves is the least classical energy at which the two states meet, with the carrier at its band's edge. Tunnelling or a crossing off the line can make a real activation energy far lower, and a repulsive centre's field adds to it. Marcus's is (released − λ)²/4λ, for the mean relaxation energy λ, where the two are within twofold. A capture is inverted if it releases more than the final charge's relaxation energy. Light's energies are vertical ones, between the level and that band's edge. They're given where they lie in the gap and both charges keep the carrier on the defect, and don't show that it glows. A width is at half height, for a Gaussian. It takes one vibration along the line for all those in the cell, and so is narrower than they would give wherever soft and stiff ones both take part. A cross-section is for direct capture by many phonons alone, into one final structure, and is the coefficient over √(3kT/m), with the density-of-states mass. It leaves out capture through excited or hydrogen-like states, other vibrations, Auger capture and light, so a real one can be far larger. The carrier is taken to be in its band, though many oxides trap holes by themselves. A host's atom between the sites, with an empty site beside it, has sometimes just swung aside by about 1 Å, with its bonds whole. A small v is a vacancy.", "notes_with_values_in_HSE06_unless_they_name_another_method": ["Some of these results are doubtful; see the notes after them."], "band_gap_eV": {"HSE06": 2.54, "DD-r²SCAN": 3.35, "HISS": 3.46, "r²SCAN": 1.26}, "level_above_valence_band_eV": {"HSE06": 2.05, "DD-r²SCAN": 2.55, "HISS": 2.69, "r²SCAN": 1.12}, "distance_between_the_minima_u½Å": {"HSE06": 6.19, "DD-r²SCAN": 6.12, "HISS": 5.87, "r²SCAN": 6.5}, "longest_move_of_an_atom_Å": {"HSE06": 0.44, "DD-r²SCAN": 0.43, "HISS": 0.41, "r²SCAN": 0.46}, "part_of_each_relaxation_energy_from_ions_beyond_the_cell_eV": 0.21, "states": [{"charge": 2, "net_spin_μB": 0, "structure_in_HSE06": "A 4-fold site of O is empty. A 4-fold site of O is empty. The two empty sites are 3.24 Å apart. Of the host's other atoms, these have drawn together: Zn–Zn from 3.24 to 2.69 Å.", "relaxation_energy_eV": {"HSE06": 1.16, "DD-r²SCAN": 1.19, "HISS": 1.22, "r²SCAN": 1.08}, "phonon_energy_meV": {"HSE06": 14, "DD-r²SCAN": 14, "HISS": 15, "r²SCAN": 13}, "Huang_Rhys_factor": {"HSE06": 70.0, "DD-r²SCAN": 71.0, "HISS": 70.0, "r²SCAN": 69.0}}, {"charge": 1, "net_spin_μB": 1, "structure_in_HSE06": "A 4-fold site of O is empty. A 4-fold site of O is empty. The two empty sites are 3.24 Å apart.", "relaxation_is_a_rough_one_from_an_extended_curve_in": "HSE06, DD-r²SCAN, HISS and r²SCAN", "relaxation_energy_eV": {"HSE06": 1.0, "DD-r²SCAN": 1.04, "HISS": 0.96, "r²SCAN": 0.84}, "phonon_energy_meV": {"HSE06": 15, "DD-r²SCAN": 15, "HISS": 16, "r²SCAN": 13}, "Huang_Rhys_factor": {"HSE06": 57.0, "DD-r²SCAN": 58.0, "HISS": 50.0, "r²SCAN": 52.0}}], "electron_capture": {"reaction": "v_O–v_O(+2) + e⁻ → v_O–v_O(+1)", "centre": "attractive", "energy_released_eV": {"HSE06": 0.5, "DD-r²SCAN": 0.8, "HISS": 0.77, "r²SCAN": 0.14}, "barrier_rests_on_an_extended_curve_in": "HSE06, DD-r²SCAN, HISS and r²SCAN", "barrier_on_the_curves_eV": {"HSE06": 0.07, "DD-r²SCAN": 0.01, "HISS": 0.01}, "Marcus's_barrier_eV": {"HSE06": 0.08, "DD-r²SCAN": 0.02, "HISS": 0.02, "r²SCAN": 0.17}, "absorbed_light_that_frees_the_carrier_eV": {"HSE06": 1.66, "DD-r²SCAN": 1.99, "HISS": 1.99, "r²SCAN": 1.22}, "doubts_on_the_cross_section": "A value over 1.7e-13 cm² passes what s-wave scattering allows at 300 K, so it only shows that the capture is very fast.", "direct_multiphonon_cross_section_at_300_K_cm²": {"HSE06": 2.9e-13, "DD-r²SCAN": 2.5e-12, "HISS": 3e-12, "r²SCAN": 7.2e-15}, "its_range_among_the_hybrids_in_decades": 1.0, "in_HSE06": {"coupling_eV_per_u½Å": 0.081, "coupling_taken_at": "v_O–v_O(+1)", "Sommerfeld_factor_at_300_K": 18.0, "coefficient_at_300_K_cm³_per_s": 6.8e-06, "cross_section_cm²": {"150 K": 1.5e-13, "450 K": 3.3e-13}, "its_activation_energy_near_300_K_eV": 0.01}}, "hole_capture": {"reaction": "v_O–v_O(+1) + h⁺ → v_O–v_O(+2)", "centre": "repulsive", "energy_released_eV": {"HSE06": 2.05, "DD-r²SCAN": 2.55, "HISS": 2.69, "r²SCAN": 1.12}, "barrier_rests_on_an_extended_curve_in": "DD-r²SCAN", "barrier_on_the_curves_eV": {"r²SCAN": 0.0}, "Marcus's_barrier_eV": {"HSE06": 0.22, "DD-r²SCAN": 0.46, "HISS": 0.59, "r²SCAN": 0.01}, "emitted_light_eV": {"HSE06": 0.89, "DD-r²SCAN": 1.36, "HISS": 1.47}, "its_width_at_0_K_eV": {"HSE06": 0.4, "DD-r²SCAN": 0.4, "HISS": 0.41}, "direct_multiphonon_cross_section_at_300_K_cm²": {"HSE06": 8.6e-22, "DD-r²SCAN": 1.5e-24, "HISS": "under 1e-24"}, "in_HSE06": {"coupling_eV_per_u½Å": 0.0053, "coupling_taken_at": "v_O–v_O(+1)", "Sommerfeld_factor_at_300_K": 0.0015, "coefficient_at_300_K_cm³_per_s": 7.7e-15, "cross_section_cm²": {"150 K": 8.5e-24, "450 K": 9.9e-21}, "its_activation_energy_near_300_K_eV": 0.17}}, "agreement_between_methods": {"the_level_lies": {"in the gap's upper half": "HSE06, DD-r²SCAN, HISS and r²SCAN"}, "the_lower_barrier_on_the_curves_is": {"the electron's": "HSE06, DD-r²SCAN and HISS", "the hole's": "r²SCAN"}, "the_electron's_capture_is": {"not inverted": "HSE06, DD-r²SCAN, HISS and r²SCAN"}, "the_hole's_capture_is": {"inverted": "HSE06, DD-r²SCAN, HISS and r²SCAN"}, "range_of_λ_among_the_hybrids_as_percent_of_its_mean": 3}, "atoms_in_HSE06": {"orbital_that_takes_the_carrier": "By Löwdin's projections at x = 0.5 and one k-point, which can make like atoms differ, it has 17% on Zn5 (mostly s), 14% on Zn6 (mostly s), 14% on Zn7 (mostly s), 9% on Zn1 (mostly p) and 6% on Zn4 (mostly s), and 9% on the half of the atoms that is furthest from the defect.", "bonds_and_near_distances_that_change_most_Å_from_+2_to_+1": ["Zn7–Zn5 4.006 → 3.308", "Zn7–Zn6 4.012 → 3.372", "Zn6–Zn5 3.980 → 3.355", "Zn1–Zn4 2.686 → 2.792", "Zn5–O5 1.883 → 1.938", "O1–Zn5 1.886 → 1.939", "Zn5–O3 1.894 → 1.947", "O4–Zn6 1.883 → 1.927", "Zn6–O2 1.894 → 1.937"], "shortest_distances_between_a_vacancy's_neighbours_Å": ["Zn–Zn 2.69 → 2.79 (3.24 in the perfect crystal)", "Zn–Zn 2.79 → 2.81 (3.21 in the perfect crystal)", "Zn–Zn 2.81 → 2.82 (3.24 in the perfect crystal)", "Zn–Zn 2.95 → 2.93 (3.21 in the perfect crystal)", "Zn–Zn 3.09 → 3.03 (3.21 in the perfect crystal)", "Zn–Zn 3.12 → 3.05 (3.24 in the perfect crystal)"], "columns": "atom | place at x = 0, in Å from the defect's middle | move to x = 1, in Å | moments at x = 0 and 1, in μB | Bader charges likewise", "nearest_atoms": ["Zn1 | 0.60 -0.93 0.61 | -0.19 0.07 -0.03 | 0.00 0.10 | 0.66 0.64", "Zn2 | 1.60 1.70 0.59 | 0.00 0.00 -0.01 | 0.00 0.01 | 1.07 1.04", "Zn3 | 1.61 -0.01 -1.81 | 0.00 0.01 0.00 | 0.00 0.01 | 1.06 1.05", "Zn4 | 3.28 -0.93 0.61 | -0.08 0.03 -0.01 | 0.00 0.03 | 1.12 1.08", "Zn5 | -1.62 2.29 0.77 | 0.00 -0.38 -0.14 | 0.00 0.18 | 1.25 1.06", "Zn6 | -3.61 -1.16 0.77 | 0.28 0.18 -0.12 | 0.00 0.15 | 1.26 1.12", "Zn7 | -1.62 0.00 -2.52 | 0.00 0.01 0.44 | 0.00 0.15 | 1.27 1.11", "O1 | 0.03 2.77 -0.01 | -0.02 -0.02 0.01 | 0.00 0.02 | -1.29 -1.30", "O2 | -3.23 -0.94 2.62 | 0.01 0.01 -0.03 | 0.00 0.02 | -1.29 -1.30", "O3 | -1.62 1.87 2.61 | 0.00 -0.01 -0.04 | 0.00 0.02 | -1.29 -1.30", "O4 | -3.23 -2.82 -0.02 | 0.01 0.04 0.01 | 0.00 0.02 | -1.29 -1.30", "O5 | -3.26 2.81 -0.01 | 0.03 -0.03 0.01 | 0.00 0.03 | -1.29 -1.30"]}, "curves_in_HSE06": {"columns": "x | Q in u½Å | the cell's energy in eV above its own minimum, of v_O–v_O(+2) | of v_O–v_O(+1). Brackets mark a point that the curve leaves out, as one charge's electrons are changing their state there or before it, and a dash one that wasn't obtained.", "points": ["-1.54 | -9.51 | 2.703 | (3.305)", "-1.20 | -7.39 | 1.456 | (2.085)", "-0.81 | -5.00 | 0.617 | (1.266)", "-0.39 | -2.41 | 0.138 | (0.782)", "0.00 | 0.00 | 0.000 | (0.544)", "0.25 | 1.55 | 0.058 | (0.385)", "0.50 | 3.09 | 0.233 | 0.203", "0.75 | 4.64 | 0.531 | 0.057", "1.00 | 6.19 | 0.952 | 0.000", "1.40 | 8.67 | 1.861 | 0.178", "1.73 | 10.69 | 2.737 | 0.607", "2.10 | 13.01 | (3.823) | 1.329", "2.59 | 16.04 | – | 3.183"]}, "host_crystal": {"primitive_cell_Å": ["3.2354 0.0000 0.0000", "-1.6177 2.8020 0.0000", "0.0000 0.0000 5.2115"], "supercell_matrix": [[2, 4, -1], [1, -3, -1], [-4, -3, -1]], "nearest_image_Å": 12.4, "means_over_directions_in_r²SCAN": {"optical_permittivity": 4.36, "static_permittivity": 9.08, "mean_longitudinal_optical_phonon_meV": 70}, "masses_of_one_band_and_valley_in_HSE06": {"electron": {"density_of_states": 0.25, "harmonic_mean": 0.25}, "hole": {"density_of_states": 1.7, "harmonic_mean": 0.7}}}, "notes_on_the_results": {"notes_with_values_in_HSE06_unless_they_name_another_method": ["v_O–v_O(+1) is never the lowest charge (a negative U), by at least 0.24 eV: +2 and 0 are equal at 1.81 eV from the valence band's edge."]}, "run_times": ["HSE06 relaxation and search for lower electronic states in our DFT code, 3 runs (138 atoms): 17 to 26 s each on one H200.", "HSE06 in our DFT code: both charges' relaxations, the points of both curves, and the searches for lower electronic states (138 atoms): 168 s on one H200.", "HSE06 relaxation of the perfect supercell, and band edges in the primitive cell, in our DFT code (140 atoms): 13 s on one H200.", "HSE06 electron–phonon couplings with the band edges in our DFT code (138 atoms): 66 s on one H100.", "DD-r²SCAN in our DFT code: both charges' relaxations, the points of both curves, and the searches for lower electronic states (138 atoms): 189 s on one H200.", "DD-r²SCAN relaxation of the perfect supercell, and band edges in the primitive cell, in our DFT code (140 atoms): 17 s on one H200.", "HISS in our DFT code: both charges' relaxations, the points of both curves, and the searches for lower electronic states (138 atoms): 178 s on one H200.", "HISS relaxation of the perfect supercell, and band edges in the primitive cell, in our DFT code (140 atoms): 26 s on one H200.", "r²SCAN in our DFT code: both charges' relaxations, the points of both curves, and the searches for lower electronic states (138 atoms): 380 s on 32 vCPUs (AMD EPYC).", "r²SCAN relaxation of the perfect supercell, and band edges in the primitive cell, in our DFT code (140 atoms): 12 s on 32 vCPUs (AMD EPYC)."]}